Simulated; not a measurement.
{"formula": "Mg2Ge3O8", "space_group": "C2/m", "property": "point defect", "of": {"defect": "interstitial O"}, "method": {"name": "r²SCAN supercell at one k-point, searched from several starting structures in PBEsol, relaxed in VASP, given its energies by single points in our DFT code, corrected for its size, and set against HSE06's band edges", "program": "VASP 6.6.1 for the supercells' structures, with our DFT code for their energies, our DFT code for the band edges and the permittivity, and pydefect 0.10.1 for the correction", "known_error": "This sort of defect wasn't checked systematically, but donors' levels deeper than 0.1 eV were 0.4 eV from measured ones on average, and anion vacancies' 0.6 eV; formation energies were 0.5 eV off for Schottky and Frenkel pairs, nearly all in halides, and a like calculation of neutral oxygen vacancies was 0.8 eV off. All those tests but the oxygen vacancies' had VASP's energies for the supercells, and not our DFT code's. The cells weren't relaxed again in our DFT code, which would usually change the energies only slightly. A capture's relaxation and emission peak are more sensitive to that."}, "notes": ["Charges from +2 to −2 were calculated, in a supercell of 78 atoms whose images lie 9.8 Å apart. There, at one mean-value k-point, away from Γ, VASP relaxed 16 defect structures with PBEsol, and then, with r²SCAN, the best at each charge that the defect held. A relaxation stops, often at its first step in the second functional, once it is predicted to gain under 4 meV more in the first or 8 meV in the second, and that gain is counted. One that runs out of steps may have up to 50 meV left. The size correction (after Kumagai and Oba) uses a static permittivity of 7.5 to 10.8 by axis.", "O₂ is taken as no richer than at 1000 K and 1 bar, and all else is at 0 K.", "The remaining notes are on the crystal's structure and ground state.", "The gap in r²SCAN is typically 20 to 30% too narrow, by our tests."], "structure": {"cell": {"a": 9.912, "b": 5.691, "c": 4.882, "beta": 102.67}, "sites": [["Mg", "4i", 0.2874, 0, 0.8953], ["Ge", "2a", 0, 0, 0], ["Ge", "4h", 0, 0.2603, 0.5], ["O", "4i", 0.0999, 0, 0.3728], ["O", "4i", 0.3946, 0, 0.5992], ["O", "8j", 0.1135, 0.2262, 0.8697]], "relaxed_in": "r²SCAN", "starting_structure": "a calculated one from the Alexandria database"}, "values": {"host_band_gap_eV": 5.32, "stable_charges": [2, 0, -1, -2], "transition_levels": [{"charges": "+2/0", "above_valence_band_eV": 1.15, "below_conduction_band_eV": 4.17}, {"charges": "0/-1", "above_valence_band_eV": 4.01, "below_conduction_band_eV": 1.3}, {"charges": "-1/-2", "above_valence_band_eV": 4.7, "below_conduction_band_eV": 0.62}], "formation_energy_with_fermi_level_at_valence_band_top_eV": {"+2": 0.81, "+1": 2.09, "0": 3.11, "-1": 7.13, "-2": 11.83}, "formation_energy_with_fermi_level_in_mid_gap_eV": 3.11, "growth_for_these_energies": {"favours_the_defect": "most", "chemical_potentials_from_elements_at_0_K_eV": {"O": -1.1}, "in_equilibrium_with": ["the phases into which the crystal would decompose, in its place", "O₂ gas at 1000 K and 1 bar"]}, "opposite_growth": {"chemical_potentials_from_elements_at_0_K_eV": {"O": -2.73}, "in_equilibrium_with": ["the phases into which the crystal would decompose, in its place", "elemental Ge", "solid GeO₂ from the Materials Project"], "adds_to_formation_energy_eV": 1.63}, "unpaired_electrons": {"+2": 0, "0": 0, "-1": 1, "-2": 0}, "capture_of_a_carrier": {"charge_before": -1, "captures": "hole", "zero_phonon_line_eV": 4.01, "relaxation_energy_eV": 2.6, "mean_phonon_energy_meV": null, "huang_rhys_factor": null, "classical_barrier_to_nonradiative_capture_eV": null, "emission_peak_if_radiative_eV": 1.41, "emission_width_at_300_K_eV": 0.97}}, "ground_state": {"method": "r²SCAN", "program": "our DFT code", "energy_above_hull_meV_per_atom": 37, "magnetic_order": "none"}, "notes_on_the_results": {"notes": ["Aligned by the mean electrostatic potential, HSE06's valence-band top lies 0.87 eV below r²SCAN's, and its conduction-band bottom 0.32 eV above r²SCAN's, whose gap is 4.13 eV with the supercell's settings. Unless it is said below, a deep level stays put while those edges move, so its depth changes by that edge's shift.", "The formation energies and levels are from single points in our DFT code with r²SCAN, at the same k-point, on the structures that VASP relaxed: the perfect cell's and the defect's at charges of +2, +1, 0, −1 and −2. The elements' energies are our DFT code's too, as the chemical potentials are. The structures, the spins, the orbitals that decide which states count and the relaxation that follows a capture are VASP's. So are r²SCAN's own gap and band edges above, and the energy by which the perfect crystal traps a carrier, which therefore compares only roughly with the energies here.", "The level (+2/0) takes more than one electron at once (negative U), and there the charge +1 lies 0.12 eV higher.", "At a charge of −2, it has 1 Ge at 1.80 Å and 2 Mg at 2.04 Å, and one O atom has moved 0.7 Å away from it. At a charge of −1, with one unpaired electron and 88% of the atoms' spin on two O, it has 1 Ge at 1.84 Å, 2 O at 1.96 to 2.23 Å and 2 Mg at 2.22 to 2.26 Å, and one O atom has moved 0.8 Å away from it. At a charge of 0, it has 1 O at 1.45 Å. At a charge of +2, it has 2 O at 1.46 Å.", "These energies put the crystal 37 meV per atom above its competing phases of other formulas, so it is taken as level with them, which narrows the chemical potentials' range or fixes them. From its element at 0 K, whatever else that would form, it costs 1.10 eV less.", "At a charge of −1 the defect can capture a hole from the valence-band top, which frees 4.01 eV. The atoms then move, and give 2.60 eV to phonons, so the emission peaks at 1.41 eV. Of that relaxation, 0.39 eV is the correction for the cell's size, mostly for the ions' polarisation beyond it. The motion and its forces are only those within the cell. By the forces that set off that motion, the phonons' mean energy is 48 meV, and so the Huang–Rhys factor is 55. That makes the band 0.83 eV wide at half its height in the cold, and 0.97 eV at 300 K. The two states' parabolas cross 0.19 eV up, which is the classical barrier to capture without light. Any error in HSE06's gap passes into these energies. The atoms' path between the two charges isn't known, so the phonons' energy, the Huang–Rhys factor and the barrier can't be trusted. The hole is taken from its band's edge, though by this method it first traps itself in this crystal, by 0.92 eV, which would lower the zero-phonon line by as much. In our tests in GaN, this method's emission peaks were 0.15 to 0.9 eV too low.", "Each charge's spin was chosen at a k-point that splits degenerate levels, and in PBEsol unless another came close there, so a higher one may be the true one. Only its likeliest places were calculated, so a lower one may have been missed. Only the nearest neighbours are listed, so longer bonds may be left out. HSE06 often makes so wide a gap too narrow, by a few tenths of an eV or, in the widest, by over 2 eV, so levels may lie further from one edge or both than is given, and one just inside the true gap may be missed. The edges' error also passes into the formation energies of charged states, and of those with a shallow or localised carrier."]}, "run_times": {"this_property": ["Our DFT code, r²SCAN single point, 7 runs: from 5 s (13 atoms, 64 k-points) to 38 s (79 atoms, 1 k-point, spin-polarised, charged cell) on 4 vCPUs, summing to 2.3 min.", "Our DFT code, HSE06 single point with band energies (13 atoms, 48 k-points, bands at 1 k-point): 29 s on 16 vCPUs (AMD EPYC).", "Our DFT code, r²SCAN single point with band energies (13 atoms, 150 k-points, bands at 4 k-points): 8 s on 4 vCPUs (Intel Xeon Platinum 8488C).", "Our DFT code, r²SCAN DFPT Γ-point phonons, permittivity and Born charges with their ground state (13 atoms, 64 k-points, further k-points of its own for the field's response): 82 s on 4 vCPUs (Intel Xeon Platinum 8259CL).", "pydefect, finite-size charge corrections, 16 runs: 2 s each on 4 vCPUs (AMD EPYC), summing to 32 s.", "Its runs, timed or not, include those on the perfect crystal, and any on an element, but not those behind its hull of competing phases."]}}